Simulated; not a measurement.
{"formula": "VNiRuGe", "space_group": "I-4m2", "property": "electric field gradients and quadrupole couplings", "method": {"name": "r²SCAN", "program": "our DFT code", "known_error": "In our tests on 74 crystals, none a known magnet or with a U, 83 quadrupole couplings lay typically 10% from the measured ones, but small ones can be far off, and in four salts with nearly degenerate d orbitals Fe's Mössbauer splittings were mostly 1.6 to 3 times too large."}, "notes": ["The gradients are for atoms at rest. Vzz is the tensor's principal value of largest size. A coupling is the size of eQVzz/h, for the isotope's tabulated quadrupole moment Q (Stone, IAEA, INDC(NDS)-0833, 2021).", "The gradient at Ni is less sure than the known error says. In our repeats of gradients over 0.3 × 10²¹ V/m² that passed our other checks, our DFT code's and VASP's sizes differed by over a quarter at 17 of 48 sites of Ni and 12 of 44 of Ir, against 4% of all others.", "The gradients are those of the magnetic state, whose order, uneven filling of the orbitals or slight distortion can give a site a gradient or an asymmetry that the structure's symmetry forbids. Where it makes a site's atoms differ, the largest is given. An NQR line leaves out the hyperfine field of that order, which would split it.", "The remaining notes are on the crystal's structure and ground state.", "r²SCAN can give a metal moments that are too large, or that the real one lacks, and can choose the wrong order."], "caution": "Some of these results are doubtful; see the notes after them.", "structure": {"cell": {"a": 3.803, "c": 7.029}, "sites": [["V", "2a", 0, 0, 0], ["Ni", "2c", 0, 0.5, 0.25], ["Ru", "2d", 0, 0.5, 0.75], ["Ge", "2b", 0, 0, 0.5]], "relaxed_in": "r²SCAN", "starting_structure": "a calculated one from the Alexandria database"}, "values": {"sites": {"V": {"Vzz_1e21_V_per_m2": 0.83, "asymmetry": 0.0, "Vzz_axis": "along c", "isotope": "51V", "quadrupole_coupling_size_MHz": 1.05, "highest_NQR_line_MHz": 0.224}, "Ni": {"Vzz_1e21_V_per_m2": -0.89, "asymmetry": 0.0, "isotope": "61Ni", "quadrupole_coupling_size_MHz": 3.49, "highest_NQR_line_MHz": 1.74}, "Ru": {"Vzz_1e21_V_per_m2": -0.32, "asymmetry": 0.0, "isotope": "101Ru", "quadrupole_coupling_size_MHz": 3.56, "highest_NQR_line_MHz": 1.07}, "Ge": {"Vzz_1e21_V_per_m2": 4.04, "asymmetry": 0.0, "isotope": "73Ge", "quadrupole_coupling_size_MHz": 19.2, "highest_NQR_line_MHz": 3.19}}}, "ground_state": {"method": "r²SCAN", "program": "our DFT code", "energy_above_hull_meV_per_atom": 61, "magnetic_order": "ferromagnetic"}, "notes_on_the_results": {"notes": ["By Löwdin's projections, V's d orbitals hold 3.91 electrons, and dxy + dx²−y² − (dxz + dyz)/2 − dz² is +0.19, with z along the axis of Vzz. These counts move charge from anions to cations, so they compare only between sites with like neighbours, and to about 0.03 electron. A positive imbalance makes Vzz more positive, but uneven p orbitals, which aren't counted, often outweigh it.", "At Ni, Ru and Ge, a coarser mesh of k-points may change the gradient by up to a quarter, or by 0.04 × 10²¹ V/m² where it is small."]}, "run_times": {"this_property": ["Our DFT code, r²SCAN single point with electric field gradients, 2 runs (4 atoms, spin-polarised): 51 s (7,776 k-points) and 2.2 min (21,296 k-points) on 16 vCPUs (AMD EPYC).", "Our DFT code, r²SCAN single point (4 atoms, 4,800 k-points, spin-polarised): 1.9 min on 4 vCPUs (AMD EPYC).", "Together these used 57 vCPU-minutes."]}}